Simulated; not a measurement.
{"property": "hyperfine couplings of a paramagnetic defect, as ESR and ENDOR would see them", "host": "monoclinic ZrO₂", "formula": "ZrO2", "defect": "Hf on a site of Zr next to Mg on a site of Zr", "symbol": "Hf_Zr–Mg_Zr", "charge": -1, "spin_S": "1/2", "method": "Every coupling is calculated by DFT, and not measured, in the plane-wave PAW program VASP 6.6.1 (a patched build), with the tensors as in Szász, Hornos, Marsman and Gali (Phys. Rev. B 88, 075202). Each is under its method's name: the screened hybrid HSE06; DD-PBE0, an unscreened hybrid with a share of 1/ε∞ = 0.206 of exact exchange (with ε∞ from r²SCAN in our DFT code); the meta-GGA r²SCAN; or the GGA PBEsol. With less exact exchange a trapped carrier tends to spread further. The cell has 144 sites, on r²SCAN's lattice from our DFT code, with the Γ point alone, a cutoff of 405 eV and the PAW files Hf_sv, Mg_pv, O and Zr_sv_GW. The starting structure and the spin came from an earlier search over sites, shapes and spins, in r²SCAN and HSE06 in our DFT code. HSE06 relaxed it at that spin, aiming at forces under 0.05 eV/Å. Each method was then made self-consistent at that one structure and spin, from HSE06's orbitals. The contact term includes VASP's perturbative term for the core's polarisation at O, which VASP finds with a GGA's potential in every method. It leaves out the frozen core's polarisation at Hf, Mg and Zr. No quadrupole coupling is given for Hf, as the field gradient there depends too much on the PAW file or on spin–orbit coupling. The calculation is scalar-relativistic, with no spin–orbit coupling, and so has no g shift and no orbital term. It has no vibrations either. Nuclear spins, moments and abundances are from EasySpin's table, after Stone (IAEA INDC(NDS)-0658 and 0650).", "lab_check": "For nuclei other than transition-metal guests' own, the method passed its check against 73 measured couplings of 45 centres: HSE06's median error in a coupling's size was 7%, with 65 within 30%. DD-PBE0's was 7%, r²SCAN's 10% and PBEsol's 19%. HSE06's median error in 16 measured quadrupole couplings' sizes was 8%, and 58 of 71 centres had the point group of their source's model. Signs weren't checked, and many of the measured values were read from abstracts or from others' tables. Another 8 measured centres have no finished calculation.", "known_error": "In tests in HSE06 on a few centres, the largest coupling of the atom with the most spin changed by up to 7% in a cell twice as large (5 centres, in SiC, AlN, Si₃N₄ and HfO₂), by up to 3% with a higher cutoff and finer grids (9 centres), and by under 1% when relaxed further (10). In the first two of those tests, weaker couplings changed by up to 11% and 6%. All of those were at the Γ point. For five more centres in smaller cells of InGaZnO₄, In₂O₃ and ZnO, three of them at a mean-value point, the higher cutoff and finer grids changed none by over 4%. In narrower gaps the spin reaches further, and the errors are larger: for Se⁺ in Si, in PBEsol, 512 sites on a mesh changed the nearest Si's coupling by about 20%, and a weaker one by over a factor of two. Each PAW file was tested on a few small radicals or free ions, against all-electron X2C in PySCF in the same functional, with the coupling's operator by our own code. Each isotope below has VASP's error in a for the worst test with s-like spin, and for the worst with pure p or d spin, whose a comes from polarisation alone, where there was such a test. Those errors are percentages of the all-electron HSE06 value, and a positive one lies on the side away from zero. With p or d spin, much of r²SCAN's and PBEsol's difference from HSE06 in a is this error in the core's treatment, so b and the atoms' spins compare the functionals more fairly. The field gradients weren't tested in that way. Quadrupole couplings of B, Zn, Ga, Ge and In may be somewhat off. Searching 61 defects again, with three times the random moves, found a lower state at 7 of their 183 stable charges (4%).", "definitions": "Couplings are for H = S·A·I, with the state's whole spin S, and include the sign of the isotope's magnetic moment. The isotropic part a is the contact term. The axial part b is half of the dipolar principal value of largest size, so an axial tensor has a + 2b along its axis and a − b across it. At g = 2, 28.0 MHz splits a line by 1 mT. Vzz is the electric field gradient's principal value of largest size, and η is |Vxx − Vyy|/|Vzz|. In the methods other than HSE06, b and Vzz are from the principal values whose axes lie nearest to HSE06's. An atom's spin is the net spin, in electrons, of all the space that is nearer to it than to any other atom, so a vacancy's is shared among its neighbours. The parts by angular momentum are those within its PAW sphere, which misses much of a diffuse orbital and can take in some of a neighbour's. Places are in Å from the defect's middle. They and the axes are in the Cartesian frame of the primitive cell below. A small v is a vacancy.", "notes": ["In the search this charge was never the lowest, at any Fermi level in the gap, so it would be seen only out of equilibrium, as after light or irradiation.", "A small a of Zr is rough, and wasn't used in finding the point group. The couplings were calculated with VASP's fine grid doubled. "], "structure_in_HSE06": {"in_words": "One Mg lies on a 7-fold site of Zr, with 7 O at 2.02 to 2.61 Å. One Hf lies on a 7-fold site of Zr, with 7 O at 2.05 to 2.23 Å. Those two atoms are 3.69 Å apart.", "atoms_as_element_x_y_z_spin": ["Mg 0.19 1.18 -1.40 0.00", "Hf -0.19 -1.18 1.40 -0.01", "O -1.58 2.15 -1.59 0.01", "O -1.43 0.31 2.04 0.05", "O 1.38 -0.15 0.49 0.00", "O 0.44 -2.66 2.77 0.00", "O -1.94 -2.28 1.03 0.00", "O -0.62 0.28 -3.17 0.02", "O 1.33 2.62 -2.52 0.00", "O 0.90 2.50 0.16 0.00", "O -1.02 -0.40 -0.51 0.88", "O 0.86 -0.13 3.04 0.00", "O 0.83 -2.71 0.14 0.01", "O 1.79 -0.11 -2.27 0.00"]}, "spin_on_all_atoms_by_element": {"HSE06": {"Hf": -0.01, "Mg": 0.0, "O": 1.03, "Zr": -0.02}, "DD-PBE0": {"Hf": -0.01, "Mg": 0.0, "O": 1.03, "Zr": -0.02}, "r²SCAN": {"Hf": -0.01, "Mg": 0.0, "O": 1.04, "Zr": -0.02}, "PBEsol": {"Hf": -0.01, "Mg": 0.0, "O": 1.04, "Zr": -0.03}}, "isotopes": {"¹⁷⁷Hf": {"I": "7/2", "γ/2π_MHz/T": 1.728, "Q_barn": 3.37, "natural_abundance_percent": 18.6, "tests_on_radicals": {"with pure d spin": "none", "with s-like spin": {"all_electron_a_in_HSE06_MHz": 511, "VASP's_error_percent": {"HSE06": 10, "r²SCAN": 10, "PBEsol": 12}}, "VASP's_error_in_b_in_HSE06_percent": -7}}, "²⁵Mg": {"I": "5/2", "γ/2π_MHz/T": -2.608, "Q_barn": 0.199, "natural_abundance_percent": 10.0, "tests_on_radicals": {"with s-like spin": {"all_electron_a_in_HSE06_MHz": -177, "VASP's_error_percent": {"HSE06": 0, "r²SCAN": -6, "PBEsol": 0}}, "VASP's_error_in_b_in_HSE06_percent": 1}}, "¹⁷O": {"I": "5/2", "γ/2π_MHz/T": -5.774, "Q_barn": -0.0256, "natural_abundance_percent": 0.038, "tests_on_radicals": {"with s-like spin": {"all_electron_a_in_HSE06_MHz": -275, "VASP's_error_percent": {"HSE06": 3, "r²SCAN": 15, "PBEsol": 6}}, "with pure p spin": {"all_electron_a_in_HSE06_MHz": -58.8, "VASP's_error_percent": {"HSE06": 5, "r²SCAN": 69, "PBEsol": 19}}, "VASP's_error_in_b_in_HSE06_percent": 2}}, "⁹¹Zr": {"I": "5/2", "γ/2π_MHz/T": -3.975, "Q_barn": -0.176, "natural_abundance_percent": 11.22, "tests_on_radicals": {"with pure d spin": {"all_electron_a_in_HSE06_MHz": 241, "VASP's_error_percent": {"HSE06": 16, "r²SCAN": 58}}, "with s-like spin": {"all_electron_a_in_HSE06_MHz": -255, "VASP's_error_percent": {"HSE06": -12, "r²SCAN": -9, "PBEsol": -10}}, "VASP's_error_in_b_in_HSE06_percent": 0}}}, "about_the_shells": "No symmetry was imposed on the runs. The approximate point group has those of the crystal's operations that keep the nearby atoms within 0.07 Å (0.2 Å in a flexible network, if its bonds match), and the main spins and their couplings within 15%, in HSE06 or on a mesh if one was run. Spins and tensors are averaged over it, since the supercell and its k-point often have less symmetry than the defect. Where they split like nuclei by more than that, the group found is too low. A shell is the nuclei of one element that lie about as far from the defect's middle and whose principal values match within about 5% of the largest, by symmetry or by chance. Its values are their mean, and its place, neighbours and axis are those of one of them. Only the defect's own atoms, those with the most spin and the most strongly coupled are given, and none that lies nearly as close to the defect's image in the next cell. The values are for one frozen structure, whose spin can be gathered on fewer atoms than ESR finds. A real centre that hops or tunnels between like distortions shows their average, and one on another of the host's sites may differ.", "approximate_point_group": "C1", "shells": [{"nucleus": "¹⁷⁷Hf", "count": 1, "role": "the defect's own", "place_Å": "-0.19 -1.18 1.40", "from_the_nearest_atom_with_the_most_spin_Å": 2.23, "neighbours": "7 O at 2.05 to 2.23 Å", "spin_on_each_atom": {"HSE06": -0.012, "DD-PBE0": -0.012, "r²SCAN": -0.013, "PBEsol": -0.011}, "spin_in_its_sphere_in_HSE06": {"p": -0.001, "d": -0.012}, "isotropic_a_MHz": {"HSE06": -16.5, "DD-PBE0": -16.1, "r²SCAN": -16.8, "PBEsol": -14.2}, "axial_b_MHz": {"HSE06": -0.73, "DD-PBE0": -0.69, "r²SCAN": -0.69, "PBEsol": -0.47}, "principal_values_in_HSE06_MHz": [-17.9, -16.1, -15.4], "axis_of_b_in_HSE06": "0.34 -0.46 0.82"}, {"nucleus": "²⁵Mg", "count": 1, "role": "the defect's own", "place_Å": "0.19 1.18 -1.40", "from_the_nearest_atom_with_the_most_spin_Å": 2.18, "neighbours": "6 O at 2.02 to 2.24 Å", "spin_on_each_atom": {"HSE06": -0.004, "DD-PBE0": -0.004, "r²SCAN": -0.004, "PBEsol": -0.003}, "spin_in_its_sphere_in_HSE06": {"s": -0.001, "p": -0.001}, "isotropic_a_MHz": {"HSE06": 1.98, "DD-PBE0": 1.96, "r²SCAN": 1.98, "PBEsol": 1.98}, "axial_b_MHz": {"HSE06": -0.25, "DD-PBE0": -0.25, "r²SCAN": -0.2, "PBEsol": -0.17}, "principal_values_in_HSE06_MHz": [2.24, 2.23, 1.48], "axis_of_b_in_HSE06": "0.57 0.73 -0.37", "quadrupole_coupling_eQVzz/h_MHz": {"HSE06": 5.0, "DD-PBE0": 4.9, "r²SCAN": 4.73, "PBEsol": 4.05}, "η_in_HSE06": 0.14}, {"nucleus": "¹⁷O", "count": 1, "role": "the one with the most spin in HSE06", "place_Å": "-1.02 -0.40 -0.51", "neighbours": "1 Mg at 2.18 Å, 1 Zr at 2.20 Å and 1 Hf at 2.23 Å", "spin_on_each_atom": {"HSE06": 0.877, "DD-PBE0": 0.856, "r²SCAN": 0.793, "PBEsol": 0.621}, "spin_in_its_sphere_in_HSE06": {"s": 0.012, "p": 0.69}, "isotropic_a_MHz": {"HSE06": -44.3, "DD-PBE0": -40.9, "r²SCAN": -90.9, "PBEsol": -21.6}, "core's_part_of_a_in_HSE06_MHz": 109, "axial_b_MHz": {"HSE06": -128, "DD-PBE0": -125, "r²SCAN": -117, "PBEsol": -89.8}, "principal_values_in_HSE06_MHz": [-300, 83.7, 83.3], "axis_of_b_in_HSE06": "-0.53 0.62 0.58", "quadrupole_coupling_eQVzz/h_MHz": {"HSE06": -15.2, "DD-PBE0": -14.8, "r²SCAN": -13.7, "PBEsol": -9.95}, "η_in_HSE06": 0.07}, {"nucleus": "¹⁷O", "count": 1, "place_Å": "-1.43 0.31 2.04", "from_the_nearest_atom_with_the_most_spin_Å": 2.68, "neighbours": "1 Hf at 2.05 Å and 2 Zr at 2.08 to 2.21 Å", "spin_on_each_atom": {"HSE06": 0.053, "DD-PBE0": 0.058, "r²SCAN": 0.071, "PBEsol": 0.089}, "spin_in_its_sphere_in_HSE06": {"s": 0.002, "p": 0.048}, "isotropic_a_MHz": {"HSE06": -12.1, "DD-PBE0": -11.7, "r²SCAN": -15.5, "PBEsol": -8.55}, "core's_part_of_a_in_HSE06_MHz": 7.83, "axial_b_MHz": {"HSE06": -9.39, "DD-PBE0": -10.2, "r²SCAN": -12.1, "PBEsol": -13.9}, "principal_values_in_HSE06_MHz": [-30.9, -2.93, -2.53], "axis_of_b_in_HSE06": "-0.16 -0.07 0.99", "quadrupole_coupling_eQVzz/h_MHz": {"HSE06": -1.33, "DD-PBE0": -1.39, "r²SCAN": -1.48, "PBEsol": -1.56}, "η_in_HSE06": 0.99}, {"nucleus": "¹⁷O", "count": 1, "place_Å": "-1.50 -3.02 -1.59", "from_the_nearest_atom_with_the_most_spin_Å": 2.87, "neighbours": "3 Zr at 2.03 to 2.18 Å", "spin_on_each_atom": {"HSE06": 0.029, "DD-PBE0": 0.032, "r²SCAN": 0.039, "PBEsol": 0.051}, "spin_in_its_sphere_in_HSE06": {"s": 0.001, "p": 0.026}, "isotropic_a_MHz": {"HSE06": -4.94, "DD-PBE0": -4.69, "r²SCAN": -6.89, "PBEsol": -3.22}, "core's_part_of_a_in_HSE06_MHz": 4.3, "axial_b_MHz": {"HSE06": -5.23, "DD-PBE0": -5.67, "r²SCAN": -6.82, "PBEsol": -8.13}, "principal_values_in_HSE06_MHz": [-15.4, 0.47, 0.12], "axis_of_b_in_HSE06": "0.45 0.89 0.03", "quadrupole_coupling_eQVzz/h_MHz": {"HSE06": -0.96, "DD-PBE0": -0.98, "r²SCAN": -1.06, "PBEsol": -1.08}, "η_in_HSE06": 0.49}, {"nucleus": "⁹¹Zr", "count": 1, "place_Å": "-2.80 -1.65 -0.84", "from_the_nearest_atom_with_the_most_spin_Å": 2.2, "neighbours": "7 O at 2.03 to 2.25 Å", "spin_on_each_atom": {"HSE06": -0.012, "DD-PBE0": -0.012, "r²SCAN": -0.014, "PBEsol": -0.012}, "spin_in_its_sphere_in_HSE06": {"s": -0.003, "p": -0.001, "d": -0.01}, "isotropic_a_MHz": {"HSE06": 11.3, "DD-PBE0": 10.8, "r²SCAN": 10.8, "PBEsol": 9.36}, "axial_b_MHz": {"HSE06": 0.68, "DD-PBE0": 0.63, "r²SCAN": 0.63, "PBEsol": 0.44}, "principal_values_in_HSE06_MHz": [12.7, 10.9, 10.4], "axis_of_b_in_HSE06": "0.80 0.60 -0.06", "quadrupole_coupling_eQVzz/h_MHz": {"HSE06": 16.8, "DD-PBE0": 16.4, "r²SCAN": 15.1, "PBEsol": 12.4}, "η_in_HSE06": 0.68}, {"nucleus": "¹⁷O", "count": 1, "place_Å": "-0.62 0.28 -3.17", "from_the_nearest_atom_with_the_most_spin_Å": 2.77, "neighbours": "2 Zr at 1.99 to 2.02 Å and 1 Mg at 2.14 Å", "spin_on_each_atom": {"HSE06": 0.022, "DD-PBE0": 0.026, "r²SCAN": 0.039, "PBEsol": 0.06}, "spin_in_its_sphere_in_HSE06": {"s": 0.001, "p": 0.02}, "isotropic_a_MHz": {"HSE06": -3.74, "DD-PBE0": -3.79, "r²SCAN": -6.32, "PBEsol": -3.61}, "core's_part_of_a_in_HSE06_MHz": 3.3, "axial_b_MHz": {"HSE06": -4.19, "DD-PBE0": -4.79, "r²SCAN": -6.7, "PBEsol": -9.46}, "principal_values_in_HSE06_MHz": [-12.1, 0.5, 0.4], "axis_of_b_in_HSE06": "-0.16 -0.44 0.89", "quadrupole_coupling_eQVzz/h_MHz": {"HSE06": 1.08, "DD-PBE0": 1.09, "r²SCAN": 1.21, "PBEsol": 1.26}, "η_in_HSE06": 0.18}, {"nucleus": "⁹¹Zr", "count": 1, "place_Å": "-0.68 1.00 4.00", "from_the_nearest_atom_with_the_most_spin_Å": 4.73, "neighbours": "7 O at 2.05 to 2.26 Å", "spin_on_each_atom": {"HSE06": 0.001, "DD-PBE0": 0.001, "r²SCAN": 0.001, "PBEsol": 0.001}, "isotropic_a_MHz": {"HSE06": -1.19, "DD-PBE0": -1.15, "r²SCAN": -1.19, "PBEsol": -0.17}, "axial_b_MHz": {"HSE06": -0.78, "DD-PBE0": -0.84, "r²SCAN": -0.96, "PBEsol": -0.96}, "principal_values_in_HSE06_MHz": [-2.74, -0.43, -0.39], "axis_of_b_in_HSE06": "0.44 0.38 0.81", "quadrupole_coupling_eQVzz/h_MHz": {"HSE06": -25.3, "DD-PBE0": -25.3, "r²SCAN": -25.1, "PBEsol": -25.0}, "η_in_HSE06": 0.48}], "agreement_between_methods": {"about": "Each is against HSE06. The overlap is 1 − Σ|s − s′|/Σ(|s| + |s′|) over all atoms, and is 1 where their spins are the same. The counts and the mean are over the shells above that have a principal value of 5 MHz or more in HSE06, and the mean is of the changes' sizes, in the principal value whose axis lies nearest to that of HSE06's largest. DD-PBE0 has nearly HSE06's share of exact exchange in this host, so their agreement is little test.", "DD-PBE0": {"overlap_of_the_atoms'_spins": 0.98, "shells_with_the_same_sign_of_a": "6 of 6", "same_strongest_shell": true, "mean_change_in_the_largest_principal_value_percent": 5}, "r²SCAN": {"overlap_of_the_atoms'_spins": 0.91, "shells_with_the_same_sign_of_a": "6 of 6", "same_strongest_shell": true, "mean_change_in_the_largest_principal_value_percent": 23}, "PBEsol": {"overlap_of_the_atoms'_spins": 0.75, "shells_with_the_same_sign_of_a": "6 of 6", "same_strongest_shell": true, "mean_change_in_the_largest_principal_value_percent": 33}}, "host_crystal": {"space_group": "P2_1/c", "primitive_cell_Å": ["5.1534 0.0000 -0.0098", "0.0000 5.2249 0.0000", "-0.8617 0.0000 5.2606"], "supercell_matrix": [[-1, -2, -1], [1, -2, 1], [-2, 1, 1]], "nearest_image_Å": 12.5}, "run_times": ["a rough start in PBEsol or PBEsol+U, an HSE06 relaxation, and the couplings in HSE06 and then in the three other methods, in VASP (144 atoms): 11,343 s on 16 vCPUs (AMD EPYC)."]}